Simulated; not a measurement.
{"fragment": "CH3C(CH2)OH", "formula": "C3H6O", "face": "NiAl(100)", "about": "Part of a network of reactions for the thermal atomic layer deposition of NiAl on itself. The slab was cut from the crystal at rev-vdW-DF2's lattice (a = 2.881 Å), and is 8.6 Å thick, with its lowest 57% of atoms held and Al outermost. In rev-vdW-DF2 its surface energy is 26% above that of the lowest face that was tried, (110), at chemical potentials midway between those of the film's equilibria with its two neighbouring solids. In rev-vdW-DF2's tests of this slab with Cl, CO and an adatom, a finer k-mesh than the energies' moved an energy of adsorption by up to 0.02 eV (1.4%), a wider cell (where the site was the same) by 0.007 eV (0.4%), and more held layers by 0.03 eV (1.9%), where the percentages are of those energies' mean size.", "method": "Plane-wave PAW DFT. rev-vdW-DF2 made the structures and vibrations, from starts that learned potentials proposed, and r²SCAN+rVV10, optB88-vdW and RPBE are single points on those structures. optB88-vdW is close kin to rev-vdW-DF2, so their agreement shows little, and RPBE has no dispersion, so it binds large fragments too weakly. A star marks what is adsorbed. Each fragment is alone in its cell on a clean face, where a film that grows is crowded and rough. Energies are electronic, with no zero-point energy unless they say so. The slab is Al48Ni36, with its lowest 48 atoms held, in a cell of 1.00 nm² by 25 Å, with a dipole correction. Its k-mesh is 2×2 shifted for structures and 3×3 shifted for energies, which are extrapolated from a Gaussian smearing of 0.2 eV. Each energy had a search for lower electronic states. rev-vdW-DF2's also tested for a magnet, and the other methods have spin only where it found one. Free molecules and solids were relaxed in rev-vdW-DF2 too, in cells and meshes of their own, and each method has one cutoff for them and the slab. Atoms count as bonded within 1.22 times the sum of their covalent radii plus 0.1 Å, and hollows of different stacking aren't told apart. Wavenumbers are with the slab held still, so by the reduced mass the stretch of a bond to one of its atoms is too low, by up to about half where that atom is much the lighter.", "search": "The learned potential PET-MAD relaxed 112 starts, which were made by docking it at random sites. It then tried 64 changes to the lowest. Another learned potential relaxed 144 more starts. DFT relaxed 2 of the proposed structures.", "known_errors": ["Against 9 binding energies of H, O and small molecules on Ru, Rh and Ir, derived from measurements, the mean absolute error was 0.33 eV (29% of the mean size) in rev-vdW-DF2, 0.49 (43%) in r²SCAN+rVV10, 0.33 (29%) in optB88-vdW and 0.29 (25%) in RPBE. In rev-vdW-DF2, all of them were too strong. RPBE's error is mostly that of NH₃ and two alkanes, which it binds too weakly or not at all. In rev-vdW-DF2, 7 differences between them of over 0.2 eV (0.61 on average) were 25% off, and 100% had the right sign. So rev-vdW-DF2 missed our pass mark (0.2 eV and 25%, with differences under 50% off and 85% right in sign). Trends between faces are barely tested. No measured case had a halogen, a precursor or a large ligand, or was on Mo or a compound.", "A random 75 early fragments were searched again, about three times as hard and from another seed. In rev-vdW-DF2 that found a state over 0.1 eV lower (3% of a mean formation energy) in 6 of them, by at most 0.8 eV. The larger ones among them had had about 50 to 65 starts on PET-MAD, where later ones have 112."], "adsorption_energy_eV": {"reaction": "CH3C(CH2)OH(g) → CH3C(CH2)OH*", "rev-vdW-DF2": -2.29, "r²SCAN+rVV10": -2.52, "optB88-vdW": -2.39, "RPBE": -1.31, "range": "1.21 eV, 57% of their mean size (0.23 eV without RPBE)", "signs": "agree"}, "formation_energy_eV": {"reaction": "3 CH4(g) + H2O(g) → CH3C(CH2)OH* + 4 H2(g)", "rev-vdW-DF2": 1.05, "r²SCAN+rVV10": 1.2, "optB88-vdW": 0.93, "RPBE": 2.41, "range": "1.48 eV, 106% of their mean size (0.27 eV without RPBE)", "signs": "agree"}, "desorption": {"about": "Whole, by detailed balance with an ideal gas, assuming that every collision sticks with no barrier, on 15 sites a nm². It may react sooner. The adsorbate's atoms vibrate harmonically on a rigid slab, with imaginary modes and those under 50 cm⁻¹ raised to that, which understates the entropy of what is loosely bound.", "°C": [200, 300, 400], "rev-vdW-DF2_zero_point_change_on_adsorbing_eV": -0.02, "free_energy_of_adsorption_at_10_Pa_eV": {"rev-vdW-DF2": [-0.94, -0.66, -0.38], "r²SCAN+rVV10": [-1.17, -0.89, -0.61], "optB88-vdW": [-1.04, -0.75, -0.47], "RPBE": [0.04, 0.32, 0.6]}, "log10_rate_constant_per_s": {"rev-vdW-DF2": [-6.0, -1.8, 1.1], "r²SCAN+rVV10": [-8.4, -3.8, -0.6], "optB88-vdW": [-7.0, -2.6, 0.4], "RPBE": [4.4, 6.8, 8.4], "range": [12.8, 10.6, 9.0], "range_without_RPBE": [2.4, 2.0, 1.7]}}, "in_rev-vdW-DF2": {"bonded": "C to 1 Al (×2); O to 1 Al", "bonds_to_the_slab_Å": {"C1–Al(s)": [2.05], "C4–Al(s)": [2.06], "O9–Al(s)": [1.93]}, "own_bonds_Å": {"C1–C4": 1.54, "C4–C5": 1.51, "C4–O9": 1.55}, "bader_charge_e": -1.55, "bader_charges_e": {"C1": -0.63, "C4": -0.24, "C5": 0.03, "O9": -1.22}, "work_function_eV": {"clean": 4.22, "with_it": 3.77}, "largest_move_of_a_slab_atom_Å": 0.17, "wavenumbers_cm-1": "126 139 150 205 254 297 344 369 426 481 563 575 663 861 960 1016 1050 1092 1137 1193 1351 1360 1422 1429 2858 2891 2938 2967 3000 3503", "poses_and_their_eV_above_it_on_the_structures_mesh": [["C to 1 Al (×2); O to 1 Al", 0.0], ["C to 1 Al (×2); O to 1 Al", 0.43]], "structure_Å": "C1 0.00 0.00 2.02; H2 -0.86 0.44 2.55; H3 0.34 -0.85 2.65; C4 1.07 1.10 1.91; C5 1.17 1.99 3.13; H6 1.32 1.40 4.05; H7 0.23 2.55 3.24; H8 1.99 2.72 3.03; O9 2.46 0.42 1.80; H10 2.54 -0.31 2.44; Al(s) -0.63 -0.53 0.14; Al(s) 0.85 1.93 0.04; Al(s) 3.18 0.28 0.01"}, "run_times": ["a search for a fragment's poses with the learned potential PET-MAD (94 atoms): 483 s on 16 vCPUs (Intel Xeon).", "relaxations with a learned potential, and not DFT (94 atoms): 30 s on one shared H100.", "rev-vdW-DF2 relaxation of a slab, 3 runs (84 to 94 atoms): 53 to 87 s each on 16 vCPUs (AMD EPYC, Intel Xeon).", "rev-vdW-DF2 single point on a slab, with a search for lower electronic states, 3 runs (84 to 94 atoms): 25 to 516 s each on 16 vCPUs (AMD EPYC, Intel Xeon).", "r²SCAN+rVV10 single point on a slab, with a search for lower electronic states, 2 runs (84 to 94 atoms): 206 to 214 s each on 16 vCPUs (Intel Xeon).", "optB88-vdW single point on a slab, with a search for lower electronic states, 2 runs (84 to 94 atoms): 37 to 71 s each on 16 vCPUs (AMD EPYC, Intel Xeon).", "RPBE single point on a slab, with a search for lower electronic states, 2 runs (84 to 94 atoms): 36 to 58 s each on 16 vCPUs (AMD EPYC, Intel Xeon).", "rev-vdW-DF2 force constants of an adsorbate by finite differences in the DFT code, 2 runs (94 atoms): 523 to 642 s each on 16 vCPUs (AMD EPYC, Intel Xeon)."]}